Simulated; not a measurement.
{"material": "amorphous Ge₄₈Sb₁₄Se₂₇Te₁₁", "family": "infrared chalcogenide glasses", "design": {"base": "Ge", "second": "Se", "second_percent": 27, "third": "Sb", "third_percent": 14, "fourth": "Te", "fourth_percent": 11}, "nominal_atomic_percent": {"Ge": 48.0, "Sb": 14.0, "Se": 27.0, "Te": 11.0}, "method": "One cell of this glass, which learned potentials quenched from the melt and DFT then relaxed. One cell's values scatter about the glass's. The melts were cooled under a load, which was chosen to bring six trial glasses near their measured densities. So fast a quench leaves more disorder than a real glass has, and the composition may really crystallise or unmix. VASP then calculated the cells in r²SCAN+rVV10 at one k-point, without spin. A cell counts as relaxed if no force is over 0.15 eV/Å. A learned potential proposes how the ions follow a strain or a field, and directions in which it slides are pinned. That can leave one cell's modulus a fifth too high. The moduli are Voigt's averages, an upper bound. Neighbours are counted within 0.4 Å of the sum of their covalent radii but not across four-membered rings, and their means are over the atoms. The mean bond length averages each kind of bond's median. The formation energy is from the elements' crystals and molecules, whose runs had their own cutoff and k-meshes, with no correction. The electrons' responses are plain r²SCAN's. The spectrum is of independent electrons on a finer mesh, with the empty bands raised by HSE06's shift. Tauc's line is fitted where α is 100,000 to 400,000 per cm. The index is at 1550 nm, from that spectrum alone. The index leaves out the defects' absorption, below the Tauc gap or under 0.25 eV in r²SCAN. A nearly gapless cell's index can be a fifth from the others'.", "check_against_measurements": {"summary": "Against measurements on chalcogenide films and glasses, this method's mean error, and its root-mean-square error in a change, were: density 3% low and 4% (32 cases, and 1 with no value); Young's modulus 14% low and 20% (32 cases); index 7% high and 11% (18 cases); dielectric constant κ 4% high and 24% (8 cases, and 2 with no value); Tauc gap 22% low and 29% (27 cases). Over amorphous materials of all sorts, they were 1% high and 2% for 50 bond lengths, and 1% high and 13% for 53 coordination numbers. Between like materials the Tauc gap did no better than predicting no change. There were too few cases to judge dielectric constant κ. No formation energy or thermal conductivity was compared.", "properties": {"density": {"bar": "met", "least_change_taken_as_resolved": "10%"}, "Young's modulus": {"bar": "missed, with an error in a change of 20%, against a bar of 13% and 44% for predicting no change", "least_change_taken_as_resolved": "22%"}, "refractive index": {"bar": "missed, with an error in a change of 11%, against a bar of 3.5% and 22% for predicting no change", "least_change_taken_as_resolved": "13%"}, "mean bond length": {"bar": "missed, with an error in a change of 2.7% among films, against a bar of 2% and 22% for predicting no change", "least_change_taken_as_resolved": "4%"}, "mean coordination number": {"bar": "missed, with an error in a change of 13% (15% among films), against a bar of 10% and 69% for predicting no change", "least_change_taken_as_resolved": "17%"}}, "failed": {"Tauc gap, between like materials": "an error in a change of 29%, against a bar of 9% and 24% for predicting no change"}}, "atoms_in_the_cell": {"Ge": 48, "Sb": 14, "Se": 27, "Te": 11}, "density_g_per_cm3": 5.243, "youngs_modulus_gpa": 37.697, "mean_coordination": 3.18, "mean_bond_length_angstrom": 2.57, "formation_energy_ev_per_atom": -0.012, "bulk_modulus_gpa": 26.89, "shear_modulus_gpa": 14.884, "failures": [], "structure_from_the_learned_potential": {"cubic_cell_side_angstrom": 14.02, "positions_angstrom": {"Ge": [[12.779, 9.204, 4.726], [0.022, 6.42, 6.764], [8.827, 12.27, 13.436], [7.258, 9.272, 1.304], [10.884, 5.661, 10.948], [0.685, 0.627, 12.519], [12.428, 13.664, 12.443], [6.635, 4.312, 3.839], [5.589, 2.032, 4.187], [12.784, 12.965, 8.099], [3.865, 1.818, 10.661], [7.993, 8.883, 11.947], [10.986, 7.018, 12.989], [1.469, 10.386, 1.168], [0.94, 10.147, 7.972], [7.814, 7.462, 9.907], [7.403, 1.834, 0.529], [11.569, 10.186, 10.664], [8.389, 13.499, 5.632], [12.927, 12.218, 10.46], [8.521, 12.327, 9.57], [11.044, 0.653, 8.014], [12.658, 3.156, 4.603], [9.367, 10.866, 11.441], [0.84, 13.895, 3.034], [1.975, 3.768, 0.044], [0.983, 12.767, 5.257], [7.427, 5.76, 0.005], [7.516, 4.444, 11.991], [13.383, 11.224, 6.39], [8.883, 7.725, 0.113], [7.712, 4.76, 7.429], [7.762, 4.017, 1.651], [13.691, 2.834, 6.9], [13.614, 8.13, 8.505], [8.062, 13.239, 3.072], [2.671, 6.823, 3.353], [8.656, 11.232, 1.736], [5.264, 6.423, 4.156], [6.874, 8.264, 3.57], [2.676, 13.579, 10.106], [4.569, 11.166, 3.246], [10.127, 7.037, 2.321], [3.483, 6.35, 12.732], [1.951, 2.181, 3.169], [2.321, 7.777, 11.074], [1.187, 11.522, 9.988], [13.939, 7.26, 10.792]], "Sb": [[5.789, 0.289, 2.099], [6.762, 2.322, 8.411], [12.458, 12.655, 2.545], [5.694, 9.658, 13.144], [9.263, 7.852, 4.693], [9.717, 0.786, 13.581], [4.815, 9.754, 9.298], [11.156, 9.081, 8.259], [6.97, 8.704, 7.676], [12.832, 8.864, 12.613], [6.16, 12.514, 12.949], [9.922, 6.421, 8.611], [3.264, 9.556, 6.861], [12.44, 5.352, 0.459]], "Se": [[6.286, 10.196, 4.802], [9.672, 3.632, 11.351], [3.381, 2.129, 5.095], [3.455, 7.385, 9.068], [4.272, 2.91, 8.48], [8.704, 11.693, 7.242], [10.153, 1.044, 5.821], [1.19, 1.673, 10.416], [2.845, 4.169, 11.879], [5.172, 6.365, 0.458], [9.523, 0.456, 9.849], [8.589, 4.376, 5.204], [6.271, 5.624, 10.351], [12.478, 7.389, 2.133], [0.624, 4.129, 3.482], [11.993, 2.725, 8.631], [1.141, 7.851, 5.178], [13.192, 4.987, 10.929], [6.361, 0.742, 6.225], [0.125, 2.327, 0.133], [6.277, 2.467, 12.476], [0.185, 10.65, 3.302], [3.585, 2.813, 1.486], [2.408, 12.712, 1.698], [12.712, 11.863, 0.092], [3.401, 9.102, 2.387], [2.743, 13.455, 12.624]], "Te": [[10.3, 4.359, 2.252], [5.554, 6.287, 6.798], [10.131, 0.774, 2.364], [5.998, 12.801, 10.085], [1.523, 4.532, 7.657], [1.485, 6.328, 0.487], [2.402, 10.232, 11.916], [10.279, 10.39, 3.752], [3.521, 12.149, 5.612], [11.877, 5.484, 5.7], [0.901, 0.429, 7.359]]}}, "structure_relaxed_by_dft": {"cubic_cell_side_angstrom": 14.034, "positions_angstrom": {"Ge": [[13.016, 8.625, 4.364], [0.088, 6.401, 6.76], [8.882, 12.22, 13.356], [7.138, 9.315, 1.284], [10.842, 5.67, 10.993], [0.652, 0.603, 12.697], [12.447, 13.496, 12.686], [6.727, 4.344, 3.826], [5.697, 2.048, 4.268], [12.703, 13.029, 8.152], [3.922, 1.521, 10.624], [7.919, 8.846, 11.918], [10.921, 7.038, 13.029], [1.61, 10.507, 1.32], [0.822, 10.231, 7.856], [7.759, 7.38, 9.909], [7.511, 1.797, 0.444], [11.555, 10.139, 10.629], [8.539, 13.504, 5.573], [12.824, 12.247, 10.513], [8.613, 12.334, 9.481], [11.042, 0.762, 8.028], [12.755, 3.142, 4.565], [9.337, 10.774, 11.364], [0.868, 14.009, 3.134], [1.955, 3.823, 0.055], [0.933, 12.875, 5.369], [7.409, 5.787, 0.024], [7.394, 4.475, 12.017], [13.127, 11.338, 6.31], [8.816, 7.804, 0.138], [7.578, 4.804, 7.464], [7.833, 3.986, 1.63], [13.677, 2.866, 6.93], [13.616, 8.153, 8.432], [8.206, 13.336, 3.001], [2.817, 6.808, 3.179], [8.592, 11.247, 1.71], [5.319, 6.437, 4.104], [6.855, 8.383, 3.619], [2.581, 13.41, 10.273], [4.659, 11.309, 3.367], [10.016, 7.109, 2.345], [3.539, 6.297, 12.626], [2.049, 2.245, 3.206], [2.254, 7.697, 10.993], [1.037, 11.468, 9.986], [13.888, 7.186, 10.726]], "Sb": [[5.895, 0.373, 2.163], [6.728, 2.342, 8.389], [12.543, 12.553, 2.733], [5.616, 9.7, 13.089], [9.24, 7.871, 4.765], [9.892, 0.699, 13.413], [4.772, 9.71, 9.301], [11.12, 9.063, 8.238], [7.014, 8.742, 7.749], [12.842, 8.821, 12.544], [6.171, 12.538, 12.839], [9.896, 6.37, 8.626], [3.259, 9.709, 6.826], [12.522, 5.46, 0.482]], "Se": [[6.324, 10.295, 4.963], [9.526, 3.662, 11.316], [3.47, 2.146, 5.141], [3.312, 7.391, 8.931], [4.211, 2.719, 8.492], [9.045, 11.693, 7.157], [10.27, 1.087, 5.757], [1.178, 1.524, 10.535], [2.851, 4.109, 11.902], [5.097, 6.335, 0.468], [9.47, 0.524, 9.814], [8.615, 4.601, 5.269], [6.068, 5.649, 10.403], [12.372, 7.722, 1.985], [0.728, 4.174, 3.561], [11.956, 2.845, 8.642], [1.3, 7.732, 5.094], [13.156, 4.925, 11.032], [6.446, 0.66, 6.225], [0.074, 2.374, 0.208], [6.16, 2.511, 12.566], [0.342, 10.562, 3.467], [3.62, 2.896, 1.486], [2.539, 12.827, 1.916], [12.856, 11.698, 0.283], [3.548, 9.184, 2.495], [2.658, 13.339, 12.797]], "Te": [[10.351, 4.419, 2.317], [5.468, 6.42, 6.744], [10.395, 0.727, 2.191], [6.05, 12.762, 9.926], [1.485, 4.539, 7.794], [1.442, 6.419, 0.369], [2.169, 10.11, 11.946], [10.256, 10.429, 3.639], [3.516, 12.342, 5.733], [11.99, 5.527, 5.571], [0.811, 0.492, 7.494]]}}, "run_times": ["melt and quench on a learned NEP in LAMMPS, and an anneal on PET-MAD-S 1.6, 6 runs (100 atoms): 722 to 1,275 s each on 4 vCPUs (AMD EPYC, Intel Xeon).", "r²SCAN+rVV10 relaxation in VASP, 6 runs (100 atoms): 593 to 1,233 s each on 16 vCPUs (AMD EPYC).", "r²SCAN response to a field in VASP, with no result: 7,488 s on 16 vCPUs (AMD EPYC).", "r²SCAN+rVV10 elastic constants in VASP, 6 runs (100 atoms): 642 to 1,114 s each on 16 vCPUs (AMD EPYC, Intel Xeon).", "HSE06 levels in VASP, 4 runs (100 atoms): 89 to 255 s each on 16 vCPUs (AMD EPYC, Intel Xeon).", "r²SCAN optical spectrum in VASP, 4 runs (100 atoms): 600 to 866 s each on 16 vCPUs (AMD EPYC, Intel Xeon).", "r²SCAN response to a field in VASP, 3 runs (100 atoms): 2,839 to 3,648 s each on 16 vCPUs (AMD EPYC).", "r²SCAN+rVV10 force constants in VASP, 2 runs (100 atoms): 740 to 757 s each on 16 vCPUs (AMD EPYC).", "r²SCAN+rVV10 force constants in VASP, with no result: 330 s on 16 vCPUs (AMD EPYC)."]}